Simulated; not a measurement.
{"material": "amorphous Mg₀.₈Ta₀.₂O₁.₃ on SiGe₃", "family": "amorphous insulators on silicon, germanium and other cubic channels", "design": {"channel": "SiGe3", "host": "Mg", "guest": "Ta", "share": 0.2, "nitrogen": 0}, "what": "one cell of amorphous Mg₀.₈Ta₀.₂O₁.₃", "formula": "Mg40Ta10O65", "method": "Quenched from the melt with the learned potential PET-MAD, which also gave the vibrations, and relaxed with its cell in r²SCAN (our DFT code). The gap with vibrations is from one snapshot, so its difference from the gap at rest is noisy. A gap is at Γ. It passes over one filled level for every 20 anions, and up to as many empty ones that are spread over fewer than ten atoms. The optical permittivity is from r²SCAN in VASP.", "check_against_measurements": {"summary": "This method failed its check, against internal photoemission from one group on 12 channels and photoemission from seven groups on silicon. Between channels, a change in the insulator's conduction edge over the channel's valence edge was 0.68 eV off (root mean square), where 0.5 was allowed and predicting no change gives 0.70. A change of insulator was 0.69 eV off for electrons, against 0.64, and 0.87 for holes, against 0.92. Without silica, both were about twice as far off as predicting no change. Against internal photoemission, the conduction edges of insulators other than silica lay 0.5 eV too low on silicon, on average, and 0.5 eV too high on germanium. Barriers for holes were 0.7 eV too high on average, and Al₂O₃'s and HfO₂'s on silicon 0.9 to 2.3 eV too high. Nine of the alloy channels weren't compared, SiGe among them. The channel's gap, which the barrier for electrons subtracts, is unchecked, as are the density, the permittivity and the bonds.", "properties": {}}, "caveats": ["By our own rule, a cell is partly crystallised if its cations' strongest Bragg peak is over half a perfect crystal's. Glassy ones have 0.15 to 0.4 of it, and some lie between.", "The hybrid's gaps of these glasses can miss those of real films by about 2 eV either way. Silica's is 9.9 eV against a measured 8.9 (Afanas'ev and Stesmans, 2000)."], "quench_ps": 14.1, "partly_crystallised": false, "density_g_cm3": 4.494, "optical_permittivity_zz": 3.12, "gap_ev": {"r2scan": 3.941, "hse06": 4.94, "dielectric_dependent_pbe0": 6.336, "dielectric_dependent_pbe0_with_vibrations": 6.2}, "cations": {"Mg": {"anions_around": 4.65, "median_bond_angstrom": 2.022}, "Ta": {"anions_around": 5.4, "median_bond_angstrom": 1.932}}, "largest_force_left_ev_angstrom": 0.031, "structure_from_learned_potential": {"lattice_angstrom": [[11.211, 0.0, 0.0], [0.0, 11.211, 0.0], [0.0, 0.0, 11.211]], "sites_fractional": [["O", 0.4055, 0.9078, 0.8375], ["Mg", 0.0829, 0.053, 0.9686], ["O", 0.3666, 0.2045, 0.7753], ["O", 0.8631, 0.9165, 0.1571], ["Mg", 0.6315, 0.3509, 0.2682], ["O", 0.5954, 0.7854, 0.4367], ["Mg", 0.9979, 0.5418, 0.7962], ["Ta", 0.538, 0.5198, 0.9283], ["Mg", 0.109, 0.296, 0.9809], ["Ta", 0.2423, 0.3128, 0.7299], ["O", 0.4679, 0.3564, 0.4726], ["Mg", 0.86, 0.2592, 0.1309], ["O", 0.1475, 0.796, 0.7604], ["Mg", 0.0546, 0.0968, 0.6963], ["O", 0.9139, 0.7107, 0.838], ["Ta", 0.4148, 0.215, 0.3654], ["Mg", 0.6304, 0.212, 0.9532], ["Mg", 0.5918, 0.4012, 0.5936], ["O", 0.8795, 0.2249, 0.6221], ["Mg", 0.2454, 0.1336, 0.1776], ["O", 0.2461, 0.2383, 0.336], ["O", 0.2905, 0.4371, 0.6359], ["Ta", 0.5585, 0.8116, 0.2655], ["O", 0.7222, 0.1544, 0.0937], ["O", 0.8698, 0.6425, 0.1144], ["Mg", 0.5634, 0.0806, 0.1534], ["O", 0.2745, 0.5205, 0.1257], ["O", 0.6252, 0.9637, 0.2721], ["Mg", 0.8652, 0.7616, 0.2481], ["O", 0.2094, 0.7577, 0.2239], ["O", 0.7637, 0.1773, 0.8418], ["Mg", 0.2377, 0.5469, 0.9578], ["O", 0.133, 0.2514, 0.6247], ["O", 0.0979, 0.6611, 0.4314], ["O", 0.4367, 0.8436, 0.1539], ["O", 0.0517, 0.057, 0.5201], ["O", 0.1421, 0.9987, 0.2499], ["Mg", 0.1392, 0.8278, 0.3642], ["Mg", 0.2248, 0.039, 0.5154], ["O", 0.0707, 0.5952, 0.9462], ["Ta", 0.4386, 0.5043, 0.3785], ["Mg", 0.7318, 0.5681, 0.2069], ["Mg", 0.9381, 0.6517, 0.5033], ["O", 0.7504, 0.0148, 0.5253], ["Mg", 0.2016, 0.3821, 0.2358], ["Mg", 0.9032, 0.2861, 0.851], ["Mg", 0.9997, 0.2171, 0.4811], ["O", 0.6148, 0.0165, 0.7181], ["O", 0.235, 0.86, 0.5079], ["O", 0.242, 0.034, 0.0261], ["O", 0.9895, 0.3893, 0.4613], ["Mg", 0.4064, 0.7519, 0.4924], ["O", 0.6833, 0.6076, 0.9096], ["O", 0.3843, 0.5607, 0.8685], ["Mg", 0.5787, 0.9421, 0.8729], ["Mg", 0.9206, 0.9467, 0.5159], ["O", 0.4095, 0.1094, 0.2301], ["O", 0.2662, 0.4914, 0.3756], ["O", 0.6074, 0.5178, 0.3246], ["O", 0.053, 0.4751, 0.2238], ["Mg", 0.717, 0.0827, 0.3669], ["Mg", 0.2619, 0.8887, 0.1235], ["O", 0.0065, 0.9014, 0.955], ["Mg", 0.7705, 0.7287, 0.0019], ["Mg", 0.3595, 0.6743, 0.1478], ["O", 0.7915, 0.3973, 0.2184], ["O", 0.9745, 0.1125, 0.0966], ["O", 0.5957, 0.1984, 0.3354], ["O", 0.5352, 0.3579, 0.9849], ["Ta", 0.9724, 0.0138, 0.243], ["O", 0.8922, 0.1324, 0.3332], ["Ta", 0.7478, 0.1285, 0.6758], ["O", 0.4889, 0.5773, 0.5268], ["Mg", 0.6219, 0.8928, 0.5784], ["Mg", 0.9714, 0.5115, 0.0748], ["O", 0.3846, 0.1216, 0.5031], ["Ta", 0.0919, 0.766, 0.9134], ["Ta", 0.8388, 0.8339, 0.7511], ["O", 0.8866, 0.9976, 0.7213], ["O", 0.2257, 0.015, 0.6986], ["Mg", 0.7286, 0.5501, 0.746], ["O", 0.702, 0.7699, 0.6853], ["Mg", 0.1408, 0.478, 0.5093], ["Mg", 0.6724, 0.6181, 0.46], ["O", 0.5259, 0.075, 0.9758], ["Mg", 0.8185, 0.0162, 0.0181], ["O", 0.8316, 0.6266, 0.3654], ["Mg", 0.142, 0.7157, 0.5977], ["O", 0.7419, 0.5032, 0.5726], ["O", 0.9613, 0.875, 0.3558], ["O", 0.9476, 0.3515, 0.0087], ["O", 0.6233, 0.2307, 0.629], ["Mg", 0.4086, 0.5589, 0.6907], ["O", 0.6787, 0.7382, 0.1806], ["O", 0.3213, 0.7035, 0.6488], ["Mg", 0.8881, 0.408, 0.6044], ["O", 0.4274, 0.6777, 0.3218], ["O", 0.0584, 0.1798, 0.8535], ["O", 0.0405, 0.5643, 0.6324], ["O", 0.5634, 0.4799, 0.7491], ["Mg", 0.4767, 0.1228, 0.6525], ["O", 0.503, 0.5801, 0.0787], ["O", 0.4476, 0.9008, 0.5979], ["Mg", 0.9158, 0.4637, 0.326], ["O", 0.4459, 0.3675, 0.2531], ["O", 0.1767, 0.4019, 0.8574], ["Mg", 0.3636, 0.0723, 0.9104], ["O", 0.9291, 0.7956, 0.6063], ["O", 0.2354, 0.7597, 0.9919], ["O", 0.7468, 0.8841, 0.91], ["Mg", 0.389, 0.3846, 0.0919], ["O", 0.2393, 0.2846, 0.0905], ["Ta", 0.3173, 0.8727, 0.7005], ["Mg", 0.1605, 0.6036, 0.2746], ["O", 0.8659, 0.4376, 0.7754]]}, "structure_after_r2scan": {"lattice_angstrom": [[10.939, 0.077, 0.003], [0.077, 11.297, -0.022], [0.003, -0.022, 11.426]], "sites_fractional": [["O", 0.4061, 0.9029, 0.8392], ["Mg", 0.0848, 0.0578, 0.9638], ["O", 0.3594, 0.2034, 0.7773], ["O", 0.8692, 0.909, 0.1542], ["Mg", 0.6353, 0.3484, 0.2739], ["O", 0.5895, 0.7882, 0.4466], ["Mg", 0.0154, 0.5307, 0.7987], ["Ta", 0.5423, 0.5169, 0.9255], ["Mg", 0.1128, 0.3021, 0.9825], ["Ta", 0.2319, 0.3125, 0.7363], ["O", 0.4579, 0.357, 0.4746], ["Mg", 0.8588, 0.2544, 0.1283], ["O", 0.1454, 0.7914, 0.7644], ["Mg", 0.0547, 0.1013, 0.6902], ["O", 0.9136, 0.7138, 0.8365], ["Ta", 0.4158, 0.2148, 0.3677], ["Mg", 0.6308, 0.2069, 0.9509], ["Mg", 0.5892, 0.4082, 0.5904], ["O", 0.8791, 0.2271, 0.6134], ["Mg", 0.2493, 0.1329, 0.1759], ["O", 0.2427, 0.2375, 0.3336], ["O", 0.2905, 0.4328, 0.6462], ["Ta", 0.5528, 0.8215, 0.2813], ["O", 0.7222, 0.1473, 0.0898], ["O", 0.8516, 0.6398, 0.1087], ["Mg", 0.5645, 0.0682, 0.1427], ["O", 0.2858, 0.5209, 0.1274], ["O", 0.6257, 0.9699, 0.2782], ["Mg", 0.8562, 0.7555, 0.2465], ["O", 0.2018, 0.7533, 0.223], ["O", 0.7647, 0.1827, 0.8352], ["Mg", 0.2376, 0.5557, 0.9683], ["O", 0.1258, 0.2585, 0.6247], ["O", 0.0985, 0.6568, 0.4352], ["O", 0.4314, 0.8452, 0.1648], ["O", 0.0552, 0.0602, 0.517], ["O", 0.1472, 0.9954, 0.2467], ["Mg", 0.1373, 0.8195, 0.3669], ["Mg", 0.2298, 0.0277, 0.5166], ["O", 0.0644, 0.5991, 0.9528], ["Ta", 0.4373, 0.5022, 0.3807], ["Mg", 0.6978, 0.5664, 0.1804], ["Mg", 0.9348, 0.6465, 0.5076], ["O", 0.7518, 0.0186, 0.5267], ["Mg", 0.2009, 0.3807, 0.2359], ["Mg", 0.9046, 0.288, 0.8526], ["Mg", 0.0034, 0.219, 0.4732], ["O", 0.6092, 0.0269, 0.7145], ["O", 0.2324, 0.8527, 0.508], ["O", 0.2436, 0.0327, 0.0276], ["O", 0.9876, 0.3914, 0.4543], ["Mg", 0.4062, 0.7466, 0.5008], ["O", 0.6864, 0.6063, 0.8989], ["O", 0.3867, 0.5685, 0.8766], ["Mg", 0.5823, 0.9432, 0.863], ["Mg", 0.9249, 0.9473, 0.514], ["O", 0.4185, 0.1161, 0.2297], ["O", 0.2618, 0.4873, 0.3726], ["O", 0.609, 0.5131, 0.3291], ["O", 0.0494, 0.4765, 0.2186], ["Mg", 0.7196, 0.0855, 0.3709], ["Mg", 0.2545, 0.8863, 0.1257], ["O", 0.0024, 0.9088, 0.946], ["Mg", 0.785, 0.7241, 0.9772], ["Mg", 0.3655, 0.6744, 0.1561], ["O", 0.788, 0.3982, 0.2077], ["O", 0.9767, 0.1083, 0.095], ["O", 0.6004, 0.2064, 0.3544], ["O", 0.5349, 0.3555, 0.9785], ["Ta", 0.9741, 0.0095, 0.2409], ["O", 0.8937, 0.1321, 0.3271], ["Ta", 0.747, 0.1356, 0.6721], ["O", 0.4882, 0.5724, 0.5295], ["Mg", 0.6198, 0.9024, 0.579], ["Mg", 0.9584, 0.5079, 0.0754], ["O", 0.3863, 0.1184, 0.5011], ["Ta", 0.0868, 0.7671, 0.9143], ["Ta", 0.8455, 0.8417, 0.7469], ["O", 0.8921, 0.0035, 0.7186], ["O", 0.2217, 0.0102, 0.6977], ["Mg", 0.7349, 0.5436, 0.7442], ["O", 0.7028, 0.7874, 0.686], ["Mg", 0.1408, 0.4777, 0.5072], ["Mg", 0.6744, 0.6188, 0.455], ["O", 0.5269, 0.07, 0.9705], ["Mg", 0.8264, 0.0073, 0.0181], ["O", 0.8348, 0.6294, 0.3689], ["Mg", 0.1368, 0.7163, 0.5994], ["O", 0.747, 0.5098, 0.5737], ["O", 0.9589, 0.8775, 0.3555], ["O", 0.9448, 0.3481, 0.0083], ["O", 0.6208, 0.24, 0.6285], ["Mg", 0.4059, 0.5565, 0.6964], ["O", 0.6723, 0.7405, 0.2072], ["O", 0.3206, 0.7007, 0.6535], ["Mg", 0.8968, 0.4088, 0.6039], ["O", 0.425, 0.6753, 0.3284], ["O", 0.072, 0.188, 0.8493], ["O", 0.0406, 0.5593, 0.6336], ["O", 0.5645, 0.477, 0.7504], ["Mg", 0.4729, 0.136, 0.6518], ["O", 0.5319, 0.5725, 0.083], ["O", 0.4433, 0.8985, 0.6021], ["Mg", 0.9073, 0.4687, 0.3212], ["O", 0.4483, 0.3662, 0.256], ["O", 0.169, 0.4131, 0.8593], ["Mg", 0.3622, 0.0678, 0.9087], ["O", 0.9383, 0.7962, 0.6058], ["O", 0.2331, 0.7598, 0.9939], ["O", 0.7499, 0.8861, 0.9058], ["Mg", 0.3951, 0.38, 0.0953], ["O", 0.2421, 0.2848, 0.092], ["Ta", 0.3161, 0.8685, 0.7058], ["Mg", 0.1561, 0.6012, 0.2764], ["O", 0.8749, 0.435, 0.7738]]}, "run_times": ["r²SCAN and HSE06 on the channel's crystal in our DFT code (8 atoms): 227 s on 16 vCPUs (AMD EPYC).", "melt, quench and vibrations of the glass with PET-MAD, 6 runs (115 atoms): 1,229 to 3,295 s each on 4 vCPUs (AMD EPYC, Intel Xeon).", "r²SCAN relaxation of the glass in our DFT code, 6 runs (115 atoms): 214 to 335 s each on 16 vCPUs (AMD EPYC, Intel Xeon).", "levels of the glass in our DFT code, once with HSE06 and twice with dielectric-dependent PBE0, 6 runs (115 atoms): 270 to 458 s each on 16 vCPUs (AMD EPYC, Intel Xeon).", "melt and quench of the insulator on the channel with PET-MAD, 10 runs (242 atoms): 1,206 to 2,637 s each on 16 vCPUs (AMD EPYC).", "r²SCAN relaxation of the stack in our DFT code, 10 runs (242 atoms): 223 to 637 s each on 16 vCPUs (AMD EPYC, Intel Xeon)."]}